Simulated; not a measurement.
{"formula": "Bi2WO6", "space_group": "Pca2_1", "property": "point defect", "of": {"defect": "N on O's site", "site": ["O", "4a", 0.2283, 0.2688, 0.8498]}, "method": {"name": "HSE06 supercell at one k-point, with the atoms held where r²SCAN left them after a search in PBEsol, and corrected for its size", "program": "VASP 6.6.1, with our DFT code for the band gap and the permittivities, and pydefect 0.10.1 for the correction", "known_error": "Only two deep acceptors' levels were checked, which were 0.06 and 0.13 eV deeper than measured."}, "notes": ["Only the nearest neighbours are listed, so longer bonds may be left out.", "In such a compound of Bi and W, HSE06's gap may be too wide as well as too narrow, and the levels' depths err with it."], "caution": "Some of these results are doubtful; see the notes after them.", "structure": {"cell": {"a": 5.48, "b": 16.569, "c": 5.5}, "sites": [["Bi", "4a", 0.0228, 0.0768, 0], ["Bi", "4a", 0.0242, 0.5768, 0.4917], ["W", "4a", -0.0042, 0.7503, 0.0297], ["O", "4a", 0.0701, 0.1422, 0.6092], ["O", "4a", 0.0755, 0.643, 0.0977], ["O", "4a", 0.2149, 0.7694, 0.7952], ["O", "4a", 0.2283, 0.2688, 0.8498], ["O", "4a", 0.2356, 1.0003, 0.2863], ["O", "4a", 0.2352, 0.5005, 0.7766]], "relaxed_in": "r²SCAN", "starting_structure": "a measured one from the Crystallography Open Database"}, "values": {"host_band_gap_eV": 3.35, "stable_charges": [3, 2, -1], "further_charges_may_be_stable": true, "transition_levels": [{"charges": "+3/+2", "above_valence_band_eV": 0.42, "below_conduction_band_eV": 2.93}, {"charges": "+2/-1", "above_valence_band_eV": 1.44, "below_conduction_band_eV": 1.92}]}, "ground_state": {"method": "r²SCAN", "program": "our DFT code", "energy_above_hull_meV_per_atom": 0, "magnetic_order": "none"}, "notes_on_the_results": {"notes": ["Charges from +3 to −1 were calculated, in a supercell of 144 atoms whose images lie 11.0 Å apart. There, at one mean-value k-point, away from Γ, VASP relaxed 19 defect structures with PBEsol, and then, with r²SCAN, the best at each charge that the defect held. A relaxation stops, often at its first step in the second functional, once it is predicted to gain under 4 meV more in the first or 8 meV in the second, and that gain is counted. One that runs out of steps may have up to 50 meV left. The size correction (after Kumagai and Oba) uses a static permittivity of 34 to 49 by axis. Of three sites it is on the one that is lowest at a charge of −1, by 0.34 and 0.41 eV in PBEsol. Its other charges were started only there, and on another site its levels may differ. Of the six sites that O has, only three were calculated.", "VASP then ran HSE06 on six of the defect's structures and on the perfect cell, with the atoms held. Those are the states that were stable in r²SCAN or might become so, and the hybrid hasn't tested any other charge. The valence-band top is the perfect cell's highest level, moved by r²SCAN's step from its k-point to the true top, and the gap of 3.4 eV is HSE06's by our DFT code. These values leave out spin–orbit coupling, which narrows the ground state's gap by 0.03 eV.", "As the Fermi level rises through the gap, the defect's charge goes from +3 to +2, then −1. (+3/+2) lies 0.42 eV above the valence-band top and 2.93 eV below the conduction-band bottom. (+2/−1) lies 1.44 eV above the valence-band top and 1.92 eV below the conduction-band bottom. It takes more than one electron at once (negative U), and there the charge +1 lies 0.02 eV higher and 0 lies 0.42 eV higher.", "Counting from the valence-band top, the study from r²SCAN's energies, in the same gap, has (+3/+2) at 0.57 eV; (+2/−1) at 1.35 eV.", "At a charge of −1, it has 2 W at 1.76 to 2.08 Å, where O had 2 W at 1.80 to 2.17 Å. At a charge of +2, with one unpaired electron and 55% of the atoms' spin on one N, it has 1 O at 1.36 Å and 1 W at 2.12 Å, where O had 2 W at 1.80 to 2.17 Å (of which 1 W is now 2.12 Å away), and lies 0.5 Å off the site, and one O atom has moved 0.9 Å towards the defect's site. At a charge of +3, it has 1 O at 1.28 Å and 1 W at 2.15 Å, where O had 2 W at 1.80 to 2.17 Å (of which 1 W is now 2.23 Å away), and lies 0.5 Å off the site, and one O atom has moved 1.0 Å towards the defect's site.", "At a charge of +3, HSE06 leaves a force of 1.8 eV/Å, net of any in the perfect cell, on an atom, so that state might gain up to some tenths of an eV by relaxing.", "The remaining notes are on the crystal's structure and ground state.", "Without spin–orbit coupling, a wide gap in r²SCAN of an oxide of Bi is typically within about 10% of the measured edge of absorption."]}, "run_times": {"this_property": ["Our DFT code, r²SCAN single point (36 atoms, 18 k-points): 54 s on 4 vCPUs (Intel Xeon Platinum 8488C).", "Our DFT code, HSE06 single point with band energies (36 atoms, 18 k-points, bands at 1 k-point): 3.6 min on 16 vCPUs (AMD EPYC).", "Our DFT code, r²SCAN single point with band energies (36 atoms, 36 k-points, bands at 4 k-points): 41 s on 4 vCPUs (AMD EPYC).", "Our DFT code, r²SCAN DFPT Γ-point phonons, permittivity and Born charges with their ground state (36 atoms, 32 k-points, further k-points of its own for the field's response): 10 s on one H100 GPU.", "pydefect, finite-size charge corrections, 31 runs: 2 to 6 s each on 4 vCPUs, summing to 89 s.", "Its runs, timed or not, include those on the perfect crystal, and the semilocal search for the defect's structures."]}}